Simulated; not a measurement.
{"film": "amorphous InGaZnO₄ of low density (5.24 g/cm³)", "defect": "one F in place of an O", "series": "F atoms in place of O in amorphous InGaZnO₄ of low density (5.24 g/cm³), from site to site", "method": "Plane-wave PAW DFT in our DFT code, at the one k-point (¼, ¼, ¼) and at the film's own fixed lattice. r²SCAN found the structures, with the middle of a smooth cutoff at 330 eV in the searches and then at 540 eV. HSE06, DD-PBE0 and HISS are single points at those structures, at 510 eV. DD-PBE0 has 1/ε∞ = 0.307 of exact exchange, by the film's calculated ε∞, and HISS is a double range-separated hybrid. An even number of electrons was relaxed without spin, and then tested for a lower magnetic state in r²SCAN, but not in the hybrids. \"HSE06, relaxed\" is no single point, but has each structure converged again in HSE06. At each charge DFT relaxed starting structures about the site. Where a first round of those gave a form of the wanted sort, with an even number of electrons, a learned potential proposed more. The lowest form of that sort was taken, which needn't be the lowest in the cell. Where hops were searched, it then settled, step by step, into any lower minimum that it reaches with its charge kept, either over less than 0.2 eV or, if that minimum is no hop away, by a way no higher than its lowest hop. The film wasn't annealed about it. At +1 it's the ion F⁻ at the chosen O's site, or within 2.5 Å of it. At −1, r²SCAN searched for a form that traps two further electrons on metals, of which one lies within 4.2 Å of that site or of the ion. Where there is none, or the level (+1/−1) lies over the conduction edge, it's a shallow donor as far as this search shows, and any such trap is at most metastable. Its starts had the ion at or beside its site, so that form and level are for an ion that has had no time to diffuse away. Parting into a neutral vacancy and a distant ion is often lower, and is estimated apart, where both were calculated. That adds the vacancy's formation energy to that of the added ion that is its cell's lowest in r²SCAN, with no interaction or barrier. Charge 0 wasn't searched, since all three traps of one electron that we tested gave it to the band in a larger cell. A formation energy has the Fermi level at the same method's conduction edge, counts F from ½F₂ and O from ½O₂ at rest, and has Kumagai and Oba's correction for a charge's images. A level (q/q′) is the Fermi level at which those charges' lowest forms tie. Unless they say otherwise, levels are counted from the same method's conduction edge in the perfect cell, with its atoms at rest, so a positive one is in the band. The valence edge is that cell's highest filled level, and a level under it means that the holes would rather be in the band. Two charges' forms may lie at different places, and what is calculated from both then includes the energy of that move. The edges are from a 2×2×2 mesh through Γ. Electrons that spread over more than a quarter of the atoms are the band's, and give no value. Atoms' charges and spins, lengths and harmonic wavenumbers are r²SCAN's, the last with all but the defect's own atoms held. A free energy adds the ideal gases, those atoms' modes and an O₂'s spin states, less the chosen O's three modes for each O of the film that those atoms include or replace, and no other change in the film's vibrations or edges. To see whether the glass itself had relaxed, each of r²SCAN's forms was undone and relaxed, which can miss a gain. A form one hop away wasn't, and may include one. It's the end of a hop that was recorded, and others may end lower. In, Ga and Zn count as bonded to O, F or N within 2.65, 2.35 and 2.5 Å, and to Cl within 0.35 more. Two anions are bonded within 2.1 Å, or 2.3 with Cl. A metal's count of O leaves out an added O₂. Its bond to O is broken or made if it passes that length by 0.15 Å on both sides. Coordinates are in Å from the middle of the defect's anions, or from the O that has most of a lone hole, as are a form's distances to the chosen site and to other forms. The film's change leaves out any atom that is added or taken out, with its bonds.", "film's_making": "The film is modelled by 8 cubic, periodic and stoichiometric cells of 168 atoms, with no surface and no hydrogen of their own. A learned potential cooled each from a melt, at 10 K/ps from 1,900 to 700 K, in a swollen box that it then released, which left it less dense, with wider voids. r²SCAN relaxed the cells to zero pressure, though a cube keeps a shear stress of about 1 GPa, and aged them: it put a vacancy (neutral, and +2) or a proton at each O, or a hydride beside each metal atom, relaxed, undid that and relaxed again, and kept any form that was over 0.04 eV lower with no O–O or metal–metal bond. A wider search can still find lower ones. A sputtered or ALD film isn't made so, and its structure may differ.", "known_errors": "At 30 sites of ten such defects in three compositions, r²SCAN's search was repeated with up to twice the starts and other random shakes. Of their 55 forms, 51 kept their energy within 0.05 eV. The other four differed by 0.3 to 0.5 eV (20 to 35% of r²SCAN's mean gap), two each way, so a search can miss a lower form. The two that fell were among the five traps beside F or Cl, so the level (+1/−1) may well be too high, there by 0.15 eV. In cells four times as large, relaxed again in r²SCAN at the lower cutoff and with no new search, 55 formation energies moved by 0.13 eV, and 39 levels by 0.12 (root mean squares; both about 9% of that gap). Those of charged added O, of two holes and of two trapped electrons moved by up to 0.5. At the same structures, 16 r²SCAN levels differed in VASP by 0.04 eV, and 47 formation energies by 0.08 (root mean squares; 3 and 6% of that gap). From each method's conduction edge, 27 two-electron levels of added O, and of N, F or Cl in an O's place, lay on average 0.60 eV higher in r²SCAN than in the RPA with G₀W₀'s edge, and 0.42 higher in HSE06 (20 and 14% of G₀W₀'s gap). DD-PBE0's and HISS's differed from the RPA's by 2 and 4% of it (root mean squares).", "lab_check": "No energy or level of this defect in an amorphous film was compared with a measurement, so those and their trends with composition are unchecked. In crystals, the enthalpies of making ZnF₂ and GaF₃ from their metals' oxides and F₂, with O₂ given off, were compared with measured ones, at 298 K and with r²SCAN's harmonic modes. HSE06's were 2.5% off (0.05 eV for each F; a root mean square), within our bar of 0.2 eV, r²SCAN's and DD-PBE0's 3%, and HISS's 6%. In crystalline In₂O₃ and ZnO, r²SCAN's search found no form that traps further electrons. That agrees with measured films of In₂O₃ and (Mg,Zn)O, in which F is a shallow donor, though most of their F gives no carrier. HSE06's gap of amorphous InGaZnO₄ is 21% under measured ones, and DD-PBE0's and HISS's are 8 to 9% over.", "cell": {"atoms": "In24 Ga24 Zn24 O96", "side_Å": 13.49, "film's_density_g/cm³": 5.24}, "site": "cell 6, site 159 (In2Ga), an O that was chosen at random, apart from its cell's others", "that_O_in_the_perfect_film": {"its_metals_(and_how_many_O_each_has)": "Ga at 1.82 Å (4 O), In at 2.15 Å (6 O), In at 2.19 Å (5 O)", "Bader_charge_e": -1.3, "electron's_potential_energy_over_the_mean_at_O_eV": 0.5, "atoms_within_3.5_Å_of_it_xyz": "O 0.00 0.00 0.00; Ga -1.28 -1.22 0.45; In 1.87 0.15 1.05; In 0.96 -0.37 -1.93; O 2.20 1.22 -0.91; O 2.24 -1.76 0.17; O -2.40 -1.45 -0.98; O -0.47 -2.88 0.75; O -1.97 -0.95 2.14; O 0.29 -2.39 -1.97; O 1.04 -0.09 3.00; O -0.34 0.76 -3.07; Ga 1.00 -3.04 -0.42; O 1.68 2.38 1.53; In 1.34 3.14 -0.47"}, "cell's_gap_eV": {"r²SCAN": 1.4, "HSE06": 2.55, "DD-PBE0": 3.81, "HISS": 3.44, "HSE06, relaxed": 2.63}, "calculated_static_permittivity_in_the_correction": 10.0, "charges": [{"charge": "+1", "starting_structures": "25", "it_is": "a fluoride ion", "its_anions": [{"atom": "F", "its_metals_(and_how_many_O_each_has)": "Ga at 1.89 Å (3 O), In at 2.36 Å (5 O), In at 2.51 Å (4 O)", "Bader_charge_e": -0.8}], "from_the_chosen_site_Å": 0.19, "film's_change": {"furthest_move": "Ga by 0.23 Å"}, "atoms_within_3.5_Å_xyz": "F 0.00 0.00 0.00; Ga -1.28 -1.33 0.39; In 2.13 0.22 0.99; In 1.21 -0.40 -2.17; O 2.26 1.16 -1.01; O 2.35 -1.63 0.00; O -2.27 -1.40 -1.10; O -1.85 -0.91 2.05; O -0.31 -2.85 0.69; O 1.18 -0.05 2.85; O 0.41 -2.31 -2.02; O -0.20 0.78 -3.08; Ga 1.16 -2.99 -0.49; O 1.85 2.39 1.42", "its_own_atoms'_wavenumbers_cm⁻¹": [430, 231, 194], "formation_energy_eV": {"r²SCAN": -1.07, "HSE06": -0.86, "DD-PBE0": -0.37, "HISS": -0.57, "HSE06, relaxed": -0.82}, "of_which_the_images'_correction_in_r²SCAN_eV": 0.15, "to_add_for_a_free_energy_eV": {"against": "1 bar of F₂ and 0.2 bar of O₂", "100 °C": -0.07}}, {"charge": "−1", "starting_structures": "41, of which 22 shared their charge with a band, or had no bond to hold it", "it_is": "a fluoride ion, with two electrons trapped near it", "its_anions": [{"atom": "F", "its_metals_(and_how_many_O_each_has)": "Ga at 1.90 Å (3 O), In at 2.37 Å (4 O), In at 2.43 Å (5 O)", "Bader_charge_e": -0.82}], "trapped_electrons": {"of_the_highest_filled_level": "In with 3 O has 31% (and gains 0.84 e)"}, "from_the_chosen_site_Å": 0.24, "film's_change": {"furthest_move": "In by 2.39 Å", "move_over_0.5_Å": "2 In and 1 Zn", "bonds_broken": "4 In–O and 1 Zn–O", "bonds_made": "2 In–O"}, "atoms_within_3.5_Å_xyz": "F 0.00 0.00 0.00; Ga -1.34 -1.25 0.52; In 1.21 -0.31 -2.02; In 2.08 0.41 1.19; O 2.32 -1.46 0.10; O 2.26 1.27 -0.92; In -0.71 2.20 1.59; O -2.33 -1.34 -0.97; O -1.85 -0.61 2.13; O -0.36 -2.76 0.82; O 0.38 -2.23 -1.90; Ga 1.13 -2.84 -0.35; O -0.18 0.92 -2.96; O 1.15 -0.29 2.89; O 1.60 2.53 1.47", "its_own_atoms'_wavenumbers_cm⁻¹": [417, 223, 219], "trapped_electrons'_Kohn–Sham_level_from_the_conduction_edge_eV": {"r²SCAN": -0.31, "HSE06": -0.81, "DD-PBE0": -1.81, "HISS": -1.17, "HSE06, relaxed": -0.92}, "formation_energy_eV": {"r²SCAN": 0.52, "HSE06": 0.37, "DD-PBE0": -0.06, "HISS": 0.27, "HSE06, relaxed": 0.32}, "of_which_the_images'_correction_in_r²SCAN_eV": 0.07, "to_add_for_a_free_energy_eV": {"against": "1 bar of F₂ and 0.2 bar of O₂", "100 °C": -0.07}}], "between_the_charges'_forms_in_r²SCAN_Å": {"+1 and −1": 0.2}, "levels_from_the_conduction_edge_eV": {"(+1/−1)": {"r²SCAN": 0.79, "HSE06": 0.61, "DD-PBE0": 0.16, "HISS": 0.42, "HSE06, relaxed": 0.57}}, "stablest_of_these_charges_at_the_conduction_edge,_before_any_hop": {"r²SCAN": "+1", "HSE06": "+1", "DD-PBE0": "+1", "HISS": "+1", "HSE06, relaxed": "+1"}, "those_methods_agree_on_it": true, "formation_energy_of_this_site's_bare_vacancy,_before_any_settling_elsewhere,_by_charge_eV": {"+2": {"r²SCAN": 4.51, "HSE06": 4.77, "DD-PBE0": 5.87, "HISS": 5.74, "HSE06, relaxed": 4.84}, "0": {"r²SCAN": 4.01, "HSE06": 3.86, "DD-PBE0": 4.0, "HISS": 4.37, "HSE06, relaxed": 3.83}}, "energy_of_filling_it_from_½F₂,_with_electrons_at_the_conduction_edge_eV": {"from charge 0 to +1": {"r²SCAN": -5.09, "HSE06": -4.72, "DD-PBE0": -4.37, "HISS": -4.94, "HSE06, relaxed": -4.65}, "from charge +2 to +1": {"r²SCAN": -5.58, "HSE06": -5.63, "DD-PBE0": -6.24, "HISS": -6.31, "HSE06, relaxed": -5.66}}, "if_it_parts_into_that_vacancy_and_a_distant_ion": {"added_ions_compared_in_this_cell": 2, "formation_energy_of_the_lowest_at_−1_eV": {"r²SCAN": -3.61, "HSE06": -3.59, "DD-PBE0": -4.2, "HISS": -4.24, "HSE06, relaxed": -3.64}, "its_sum_with_the_neutral_vacancy's_eV": {"r²SCAN": 0.4, "HSE06": 0.27, "DD-PBE0": -0.2, "HISS": 0.13, "HSE06, relaxed": 0.19}, "that_sum_over_the_searched_form_at_−1_eV": {"r²SCAN": -0.11, "HSE06": -0.1, "DD-PBE0": -0.14, "HISS": -0.14, "HSE06, relaxed": -0.12}, "level_(+1/−1)_with_that_sum,_from_the_conduction_edge_eV": {"r²SCAN": 0.74, "HSE06": 0.57, "DD-PBE0": 0.09, "HISS": 0.35, "HSE06, relaxed": 0.51}}, "notes": ["At charge −1, in r²SCAN, the highest filled level lies within 0.55 eV of the conduction edge, so in a larger cell the band may take its electrons.", "At charge −1, the film doesn't go back once the defect is undone, but in r²SCAN stays 0.57 eV over where it began.", "In r²SCAN, HSE06, DD-PBE0, HISS and relaxed HSE06 it's a shallow donor here, unless the ion can leave its site behind, and this form at −1 is at most metastable."], "note_on_the_runs": "A run of rough relaxations has up to four, with the time of all and the steps of the longest.", "run_times": ["rough r²SCAN relaxations of a search, in our DFT code, 28 runs (168 atoms): 88 to 2,592 s each on 4 vCPUs (AMD EPYC, Intel Xeon).", "relaxations with a learned potential, and not DFT (168 atoms): 8 s on one shared H100.", "r²SCAN relaxation and single point, in our DFT code, 4 runs (168 atoms): 189 to 465 s each on 8 vCPUs (AMD EPYC, Intel Xeon).", "single points in HSE06, DD-PBE0, HISS, with the search for lower states, in our DFT code, 2 runs (168 atoms): 44 to 67 s each on one H100.", "HSE06 relaxation and single point, in our DFT code, 2 runs (168 atoms): 26 to 27 s each on one H100.", "r²SCAN force constants by finite differences, in our DFT code, 3 runs (168 atoms): 203 to 420 s each on 8 vCPUs (AMD EPYC, Intel Xeon).", "the molecule F₂ in each method, with its modes, in our DFT code (2 atoms): 117 s on 8 vCPUs (AMD EPYC).", "the molecule O₂ in each method, in our DFT code (2 atoms): 46 s on one H200.", "rough r²SCAN relaxations of a search, in our DFT code (168 atoms): 49 s on 8 vCPUs (AMD EPYC).", "single points in HSE06, DD-PBE0, HISS, with the search for lower states, in our DFT code (168 atoms): 39 s on one H200.", "HSE06 relaxation and single point, in our DFT code (168 atoms): 30 s on one H200.", "single points in r²SCAN, HSE06, DD-PBE0, HISS, with the search for lower states, in our DFT code (168 atoms): 127 s on one H200.", "single points in HSE06, with the search for lower states, in our DFT code (168 atoms): 37 s on one H200."]}